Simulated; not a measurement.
{"formula": "La2Rh2Al", "space_group": "Cmce", "property": "electric field gradients and quadrupole couplings", "method": {"name": "r²SCAN", "program": "dft", "known_error": "In our tests on 74 crystals, 83 quadrupole couplings of various elements lay typically 10% from the measured ones, and within 25% four times in five, though small ones can be far off."}, "notes": ["The gradients are for atoms at rest. Vzz is the tensor's principal value of largest size. A coupling is the size of eQVzz/h, for the isotope's tabulated quadrupole moment Q (Stone, IAEA, INDC(NDS)-0833, 2021)."], "caution": "Some of these results are doubtful; see the notes after them.", "structure": {"cell": {"a": 5.983, "b": 10.61, "c": 7.045}, "sites": [["La", "8f", 0, 0.16, 0.4153], ["Rh", "8e", 0.25, 0.3998, 0.25], ["Al", "4a", 0, 0, 0]], "relaxed_in": "r²SCAN", "starting_structure": "a calculated one, made by putting other elements into a structure from the Materials Project or the Crystallography Open Database and relaxing it with the learned potential PET-OMat"}, "values": {"sites": {"La": {"Vzz_1e21_V_per_m2": -11.1, "asymmetry": 0.4, "isotope": "139La", "quadrupole_coupling_size_MHz": 55.1, "highest_NQR_line_MHz": 11.6}, "Rh": {"Vzz_1e21_V_per_m2": 11.3, "asymmetry": 0.83}, "Al": {"Vzz_1e21_V_per_m2": 3.22, "asymmetry": 0.81, "Vzz_axis": "at 88° to its shortest bond (to Rh)", "isotope": "27Al", "quadrupole_coupling_size_MHz": 11.4, "highest_NQR_line_MHz": 3.12}}}, "ground_state": {"method": "r²SCAN", "program": "dft", "energy_above_hull_meV_per_atom": 19, "magnetic_order": "none"}, "notes_on_the_results": {"notes": ["By Löwdin's projections, Al's p orbital along the axis of Vzz holds 0.68 electrons, and the two across it 0.78 each on average. These counts move charge from anions to cations, so they compare only between sites with like neighbours, and to about 0.03 electron. In our tests an imbalance of under 0.2 electron followed the gradient poorly.", "At La and Rh, a coarser mesh of k-points may change the gradient by up to a quarter, or by 0.04 × 10²¹ V/m² where it is small.", "Where the asymmetry is near 1, Vzz's sign and axis say little.", "The remaining notes are on the crystal's structure and ground state.", "Another structure of this formula, one from Alexandria in space group C2/c, lies 17 meV per atom below the crystal."]}, "run_times": {"this_property": ["r²SCAN single point with electric field gradients, 2 runs (10 atoms): 16 s (864 k-points) and 28 s (1,944 k-points) on 16 vCPUs (AMD EPYC).", "r²SCAN single point (10 atoms, 480 k-points): 37 s on 4 vCPUs (AMD EPYC).", "Together these used 14 vCPU-minutes."]}}